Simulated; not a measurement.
{"formula": "Cs3Mn2Cl7", "space_group": "I4/mmm", "property": "refractive index and optical absorption", "method": {"name": "r²SCAN+U+rVV10 by independent particles, moved to HSE06's gap, without excitons, local fields, phonons or spin–orbit coupling", "program": "dft", "known_error": "We have no test on magnets, and in our tests on 54 other crystals with direct gaps over 1.2 eV, it missed the refractive index measured below the gap by 3% on average."}, "notes": ["In a magnet one shift for all transitions is crude, and those within an ion's own shell, which colour many such crystals, are missing.", "The onsets share the error of HSE06's gap. We have no test on such salts of divalent manganese, and in our tests on ten ionic halides without moments, to which it gave 4 to 6 eV, HSE06 was 1.1 to 2.6 eV narrower than the measured band gap.", "The remaining notes are on the crystal's structure and ground state.", "In our tests on five chlorides and bromides, the gap in r²SCAN with a U was up to 1.5 eV too narrow.", "r²SCAN+U+rVV10 can choose the wrong magnetic order, or give one to a crystal that really has none."], "values": {"refractive_index_at_long_wavelengths": 1.74, "electronic_permittivity": 3.01, "refractive_index_at_589_nm": 1.76, "birefringence_at_long_wavelengths": 0.001, "birefringence_at_589_nm": 0.002, "abbe_number": 41, "onset_of_direct_absorption_at_1_per_μm_eV": 5.64, "onset_above_band_gap_eV": 0.2, "onset_of_direct_absorption_at_10_per_μm_eV": 5.77, "direct_absorption_at_589_nm_per_μm": 0, "efficiency_of_an_ideal_solar_cell_0.5_μm_thick_by_direct_absorption_percent": 0.0}, "structure": {"cell": {"a": 5.101, "c": 26.945}, "sites": [["Cs", "2a", 0, 0, 0], ["Cs", "4e", 0, 0, 0.1829], ["Mn", "4e", 0, 0, 0.4043], ["Cl", "2b", 0, 0, 0.5], ["Cl", "4e", 0, 0, 0.3113], ["Cl", "8g", 0, 0.5, 0.0934]], "relaxed_in": "r²SCAN+U+rVV10 (U = 1.7 eV on Mn)", "starting_structure": "a calculated one from the Alexandria database"}, "ground_state": {"method": "r²SCAN+U+rVV10", "program": "dft", "energy_above_hull_meV_per_atom": 1, "magnetic_order": "antiferromagnetic"}, "notes_on_the_results": {"notes": ["Every transition is moved up by 0.76 eV, which makes the least direct gap 5.58 eV, as in HSE06. The band gap in HSE06 is 5.44 eV, and without phonons nothing is absorbed between the two.", "The transition across r²SCAN+U+rVV10's least direct gap is weak: its Kane energy 2|p|²/m is 0.02 eV, as a mean over polarisations (0.00 across c and 0.04 along c). Several states lie at each end, and the Kane energy is summed over those at one end. The first transition at that point whose mean Kane energy is 1 eV or more lies 0.96 eV higher.", "The polarisations' onsets lie close together: their spread, from where one reaches 1 per μm to where all do, is 0.02 eV.", "Up to 13 eV, the mean ε₂, smoothed by 0.1 eV, has peaks of 2.9 at 6.8 eV, 3.1 at 8.6 eV and 3.6 at 10.0 eV."]}, "run_times": {"this_property": ["HSE06 single point with band energies (24 atoms, 15 k-points, bands at 10 k-points, spin-polarised): 62 s on 32 vCPUs (Intel Xeon).", "r²SCAN+U+rVV10 single point with independent-particle optics (24 atoms, 75 k-points, 249 bands, k·p interpolation between the k-points, spin-polarised): 2.4 min on 16 vCPUs (Intel Xeon).", "r²SCAN+U+rVV10 single point with independent-particle optics (24 atoms, 75 k-points, 1 k-point for the optics, 88 empty bands, spin-polarised): 84 s on 16 vCPUs (Intel Xeon).", "Together these used 94 vCPU-minutes."]}}